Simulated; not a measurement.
{"series": "Core levels after adsorption of the carboxylic acids, RCOOH, on Mo(110), with half a layer of O in threefold hollows (2×1)", "what_changes": "the group R", "about": "These values are gathered from the members' own records, and the series may have further members that aren't given here. A pair of members is compared in the methods that have both. The methods disagree on it if two put it in opposite orders, each by more than any stated margin, and it's otherwise too close to tell if one is within that margin. Signs are counted likewise. A percentage is null where the mean size is within the margin. Agreement between methods doesn't show that they're right.", "quantities": [{"quantity": "O 1s binding energy from the Fermi level, in eV", "methods_and_checks": ["Plane-wave PAW DFT in VASP 6.6.1, as the difference of total energies with and without a core hole, corrected on a surface for the hole's periodic images. Each functional takes the same structure, which r²SCAN+rVV10 in our DFT code relaxed, mostly from a learned potential's proposal. Each element's binding energies are tied to one measured line, so the functionals' agreement on their size shows little, and it's their changes between members that test them. The runs have a frozen core, and on our test molecules r²SCAN's 2p shifts of Al, Si, P and S were on average 6 to 7% larger than all-electron PySCF's, by up to 0.6 eV, and some metals' were off by as large a share or more. A small shift whose initial- and final-state parts nearly cancel can be off by a larger one. A member with unlike atoms of an element gives the sort that its note names. Unless the quantity names an element, that atom can be of another element from one member to the next, as the one that binds comes first. Outside metals each face has its own zero, its vacuum level, so a change of binding energy between faces includes that of their potentials, and spectra wouldn't show it as it stands. Members can differ in their site and coverage, and their own records have the known errors."], "members": [{"member": "HCOOH", "note": "1s of O in HCOOH, bonded to C, and to 2 Mo of the surface", "r²SCAN": 532.91, "RPBE": 532.77, "PBEsol": 532.93}, {"member": "AcOH", "note": "1s of O in AcOH, bonded to C, and to 2 Mo of the surface", "r²SCAN": 532.94, "RPBE": 532.81, "PBEsol": 532.96}, {"member": "EtCOOH", "note": "1s of O in EtCOOH, bonded to C, and to 2 Mo of the surface; its sort is unchecked against measurements", "r²SCAN": 532.91, "RPBE": 532.78, "PBEsol": 532.94}, {"member": "tBuCOOH", "note": "1s of O in tBuCOOH, bonded to C, and to 2 Mo of the surface; its sort is unchecked against measurements", "r²SCAN": 532.68, "RPBE": 532.55, "PBEsol": 532.7}, {"member": "CF3COOH", "note": "1s of O in CF3COOH, bonded to C, and to 2 Mo of the surface; its sort is unchecked against measurements", "r²SCAN": 532.93, "RPBE": 532.78, "PBEsol": 532.95}], "agreement": {"margin": 0.1, "all methods": {"on_each_member's_sign": {"agree": 5, "disagree": 0}, "on_each_pair's_order": {"agree": 4, "disagree": 0, "too_close_to_tell": 6}}, "RPBE against r²SCAN": {"on_each_member's_sign": {"agree": 5, "disagree": 0}, "on_each_pair's_order": {"agree": 4, "disagree": 0, "too_close_to_tell": 6}, "mean_difference": -0.136, "mean_absolute_difference_as_percent_of_the_mean_size": 0.0, "mean_absolute_difference_in_changes_between_members_as_percent_of_their_mean_size": 9.3}, "PBEsol against r²SCAN": {"on_each_member's_sign": {"agree": 5, "disagree": 0}, "on_each_pair's_order": {"agree": 4, "disagree": 0, "too_close_to_tell": 6}, "mean_difference": 0.022, "mean_absolute_difference_as_percent_of_the_mean_size": 0.0, "mean_absolute_difference_in_changes_between_members_as_percent_of_their_mean_size": 3.7}}}, {"quantity": "shift of the named atom's line from the free molecule's, in eV", "methods_and_checks": ["Plane-wave PAW DFT in VASP 6.6.1, as the difference of total energies with and without a core hole, corrected on a surface for the hole's periodic images. Each functional takes the same structure, which r²SCAN+rVV10 in our DFT code relaxed, mostly from a learned potential's proposal. Each element's binding energies are tied to one measured line, so the functionals' agreement on their size shows little, and it's their changes between members that test them. The runs have a frozen core, and on our test molecules r²SCAN's 2p shifts of Al, Si, P and S were on average 6 to 7% larger than all-electron PySCF's, by up to 0.6 eV, and some metals' were off by as large a share or more. A small shift whose initial- and final-state parts nearly cancel can be off by a larger one. A member with unlike atoms of an element gives the sort that its note names. Unless the quantity names an element, that atom can be of another element from one member to the next, as the one that binds comes first. Outside metals each face has its own zero, its vacuum level, so a change of binding energy between faces includes that of their potentials, and spectra wouldn't show it as it stands. Members can differ in their site and coverage, and their own records have the known errors."], "members": [{"member": "HCOOH", "note": "1s of O in HCOOH, bonded to C, and to 2 Mo of the surface; counted from free HCOOH's O bonded to C", "r²SCAN": -0.88, "RPBE": -1.13, "PBEsol": -0.88}, {"member": "AcOH", "note": "1s of O in AcOH, bonded to C, and to 2 Mo of the surface; counted from free AcOH's O bonded to C", "r²SCAN": -0.16, "RPBE": -0.38, "PBEsol": -0.14}, {"member": "EtCOOH", "note": "1s of O in EtCOOH, bonded to C, and to 2 Mo of the surface; counted from free EtCOOH's O bonded to C; its sort is unchecked against measurements", "r²SCAN": -0.06, "RPBE": -0.27, "PBEsol": -0.03}, {"member": "tBuCOOH", "note": "1s of O in tBuCOOH, bonded to C, and to 2 Mo of the surface; counted from free tBuCOOH's O bonded to C; its sort is unchecked against measurements", "r²SCAN": -0.06, "RPBE": -0.27, "PBEsol": -0.05}, {"member": "CF3COOH", "note": "1s of O in CF3COOH, bonded to C, and to 2 Mo of the surface; counted from free CF3COOH's O bonded to C; its sort is unchecked against measurements", "r²SCAN": -1.44, "RPBE": -1.6, "PBEsol": -1.38}], "agreement": {"margin": 0.1, "all methods": {"on_each_member's_sign": {"agree": 3, "disagree": 0, "too_close_to_tell": 2}, "on_each_pair's_order": {"agree": 7, "disagree": 0, "too_close_to_tell": 3}}, "RPBE against r²SCAN": {"on_each_member's_sign": {"agree": 3, "disagree": 0, "too_close_to_tell": 2}, "on_each_pair's_order": {"agree": 7, "disagree": 0, "too_close_to_tell": 3}, "mean_difference": -0.21, "mean_absolute_difference_as_percent_of_the_mean_size": 40.4, "mean_absolute_difference_in_changes_between_members_as_percent_of_their_mean_size": 5.3}, "PBEsol against r²SCAN": {"on_each_member's_sign": {"agree": 3, "disagree": 0, "too_close_to_tell": 2}, "on_each_pair's_order": {"agree": 7, "disagree": 0, "too_close_to_tell": 3}, "mean_difference": 0.024, "mean_absolute_difference_as_percent_of_the_mean_size": 4.6, "mean_absolute_difference_in_changes_between_members_as_percent_of_their_mean_size": 3.9}}}, {"quantity": "C 1s binding energy from the Fermi level, in eV", "methods_and_checks": ["Plane-wave PAW DFT in VASP 6.6.1, as the difference of total energies with and without a core hole, corrected on a surface for the hole's periodic images. Each functional takes the same structure, which r²SCAN+rVV10 in our DFT code relaxed, mostly from a learned potential's proposal. Each element's binding energies are tied to one measured line, so the functionals' agreement on their size shows little, and it's their changes between members that test them. The runs have a frozen core, and on our test molecules r²SCAN's 2p shifts of Al, Si, P and S were on average 6 to 7% larger than all-electron PySCF's, by up to 0.6 eV, and some metals' were off by as large a share or more. A small shift whose initial- and final-state parts nearly cancel can be off by a larger one. A member with unlike atoms of an element gives the sort that its note names. Unless the quantity names an element, that atom can be of another element from one member to the next, as the one that binds comes first. Outside metals each face has its own zero, its vacuum level, so a change of binding energy between faces includes that of their potentials, and spectra wouldn't show it as it stands. Members can differ in their site and coverage, and their own records have the known errors."], "members": [{"member": "HCOOH", "note": "1s of C in HCOOH, bonded to H and 2 O", "r²SCAN": 287.45, "RPBE": 287.24, "PBEsol": 287.34}, {"member": "AcOH", "note": "1s of C in AcOH, bonded to 2 O and C", "r²SCAN": 287.67, "RPBE": 287.43, "PBEsol": 287.59}, {"member": "EtCOOH", "note": "1s of C in EtCOOH, bonded to 2 O and C; its sort is unchecked against measurements", "r²SCAN": 287.55, "RPBE": 287.32, "PBEsol": 287.48}, {"member": "tBuCOOH", "note": "1s of C in tBuCOOH, bonded to 2 O and C; its sort is unchecked against measurements", "r²SCAN": 287.52, "RPBE": 287.3, "PBEsol": 287.45}, {"member": "CF3COOH", "note": "1s of C in CF3COOH, bonded to 2 O and C; its sort is unchecked against measurements", "r²SCAN": 287.58, "RPBE": 287.36, "PBEsol": 287.51}], "agreement": {"margin": 0.1, "all methods": {"on_each_member's_sign": {"agree": 5, "disagree": 0}, "on_each_pair's_order": {"agree": 4, "disagree": 0, "too_close_to_tell": 6}}, "RPBE against r²SCAN": {"on_each_member's_sign": {"agree": 5, "disagree": 0}, "on_each_pair's_order": {"agree": 4, "disagree": 0, "too_close_to_tell": 6}, "mean_difference": -0.224, "mean_absolute_difference_as_percent_of_the_mean_size": 0.1, "mean_absolute_difference_in_changes_between_members_as_percent_of_their_mean_size": 14.0}, "PBEsol against r²SCAN": {"on_each_member's_sign": {"agree": 5, "disagree": 0}, "on_each_pair's_order": {"agree": 4, "disagree": 0, "too_close_to_tell": 6}, "mean_difference": -0.08, "mean_absolute_difference_as_percent_of_the_mean_size": 0.0, "mean_absolute_difference_in_changes_between_members_as_percent_of_their_mean_size": 18.0}}}, {"quantity": "shift from the substrate's own line, of a surface atom that the species has changed, in eV", "methods_and_checks": ["Plane-wave PAW DFT in VASP 6.6.1, as the difference of total energies with and without a core hole, corrected on a surface for the hole's periodic images. Each functional takes the same structure, which r²SCAN+rVV10 in our DFT code relaxed, mostly from a learned potential's proposal. Each element's binding energies are tied to one measured line, so the functionals' agreement on their size shows little, and it's their changes between members that test them. The runs have a frozen core, and on our test molecules r²SCAN's 2p shifts of Al, Si, P and S were on average 6 to 7% larger than all-electron PySCF's, by up to 0.6 eV, and some metals' were off by as large a share or more. A small shift whose initial- and final-state parts nearly cancel can be off by a larger one. A member with unlike atoms of an element gives the sort that its note names. Unless the quantity names an element, that atom can be of another element from one member to the next, as the one that binds comes first. Outside metals each face has its own zero, its vacuum level, so a change of binding energy between faces includes that of their potentials, and spectra wouldn't show it as it stands. Members can differ in their site and coverage, and their own records have the known errors."], "members": [{"member": "HCOOH", "note": "3d5/2 of surface Mo bonded to O and 10 Mo, and to O of the species", "r²SCAN": 0.28, "RPBE": 0.23, "PBEsol": 0.24}, {"member": "AcOH", "note": "3d5/2 of surface Mo bonded to O and 10 Mo, and to O of the species", "r²SCAN": 0.3, "RPBE": 0.25, "PBEsol": 0.26}, {"member": "EtCOOH", "note": "3d5/2 of surface Mo bonded to O and 10 Mo, and to O of the species; its sort is unchecked against measurements", "r²SCAN": 0.3, "RPBE": 0.25, "PBEsol": 0.26}, {"member": "tBuCOOH", "note": "3d5/2 of surface Mo bonded to O and 10 Mo, and to O of the species; its sort is unchecked against measurements", "r²SCAN": 0.3, "RPBE": 0.25, "PBEsol": 0.26}, {"member": "CF3COOH", "note": "3d5/2 of surface Mo bonded to 2 O and 10 Mo, and to O of the species; its sort is unchecked against measurements", "r²SCAN": 0.49, "RPBE": 0.45, "PBEsol": 0.45}], "agreement": {"margin": 0.1, "all methods": {"on_each_member's_sign": {"agree": 5, "disagree": 0}, "on_each_pair's_order": {"agree": 4, "disagree": 0, "too_close_to_tell": 6}}, "RPBE against r²SCAN": {"on_each_member's_sign": {"agree": 5, "disagree": 0}, "on_each_pair's_order": {"agree": 4, "disagree": 0, "too_close_to_tell": 6}, "mean_difference": -0.048, "mean_absolute_difference_as_percent_of_the_mean_size": 14.4, "mean_absolute_difference_in_changes_between_members_as_percent_of_their_mean_size": null}, "PBEsol against r²SCAN": {"on_each_member's_sign": {"agree": 5, "disagree": 0}, "on_each_pair's_order": {"agree": 4, "disagree": 0, "too_close_to_tell": 6}, "mean_difference": -0.04, "mean_absolute_difference_as_percent_of_the_mean_size": 12.0, "mean_absolute_difference_in_changes_between_members_as_percent_of_their_mean_size": null}}}]}